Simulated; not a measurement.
{"formula": "SmTiO3Cl", "space_group": "C2/m", "property": "large polarons", "method": {"name": "r²SCAN, by Fröhlich's model and Feynman's solution of it, from the band masses, the Born charges and the vibrations at Γ", "program": "our DFT code", "known_error": "In our tests on six simple semiconductors and halides, the electrons' coupling lay within 20% of the value that follows from measurements in five (listed by Devreese, arXiv:cond-mat/0004497) and was half of it in CuCl (whose measured phonon we took from memory), and holes, edges of d or f bands and compounds of Pb, Bi or Po weren't tested; none of those tests used our PAW files with 4f in the core."}, "notes": ["With 4f held in the core, the band edges are those of the other electrons, and the real crystal may have a 4f level between them.", "Masses are in electron masses, at the polar phonons' energy from each band edge, and α is the Fröhlich coupling. The model leaves out short-range forces, which can trap a carrier whatever its α.", "Here k is in the reciprocal vectors of the cell that is given.", "The remaining notes are on the crystal's structure and ground state.", "Sm is calculated as trivalent, with its 4f electrons held in the core, so their moment and levels are left out. Its PAW file is pslibrary's, regenerated with an added f projector that was set by agreement with VASP.", "Sm's empty 4f level may really lie below the conduction band, and narrow the gap.", "The gap in r²SCAN is usually too narrow, unless a real 4f level lies inside it."], "values": {"electron_frohlich_coupling": 9.91, "electron_polaron_binding_meV": null, "electron_polaron_mass_m_e": null, "hole_frohlich_coupling": null, "hole_polaron_binding_meV": null, "hole_polaron_mass_m_e": null, "mean_longitudinal_polar_phonon_meV": 57}, "structure": {"cell": {"a": 9.767, "b": 3.945, "c": 10.098, "beta": 106.68}, "sites": [["Sm", "4i", 0.22, 0, 0.2055], ["Ti", "4i", 0.3794, 0, 0.5659], ["O", "4i", 0.1682, 0, 0.4385], ["O", "4i", 0.3519, 0, 0.7408], ["O", "4i", 0.4235, 0, 0.3793], ["Cl", "4i", 0.1124, 0, 0.9033]], "relaxed_in": "r²SCAN", "starting_structure": "a measured one from the Crystallography Open Database"}, "ground_state": {"method": "r²SCAN", "program": "our DFT code", "energy_above_hull_meV_per_atom": 0, "magnetic_order_without_4f_moments": "none"}, "notes_on_the_results": {"notes": ["ε∞ is 4.29 and ε₀ is 36.5, and 1/ε∞ − 1/ε₀, as a mean over directions, is 0.196. The longitudinal polar modes that screen most lie between 18 and 97 meV. One mean stands for them only roughly.", "Electrons, at the zone-boundary point k = (1, 0, 0): the conductivity mass is 7.5, and α uses ⟨√m⟩² = 10. Summed over the polar modes, α is 9.91, and with a mean phonon of 56 meV the length √(ħ/2mω) is 2.6 Å. The polaron is bound by 747 meV, and its mass is 1900. With the band's anisotropy, the coupling adds to the polaron's mass, to first order, as α = 15.80 would in a round band. By direction and band, the masses run from about 2.8 to 76 or more, so one mass stands for them only roughly. The polaron's binding and mass count as no value, since so strongly coupled a carrier may well trap itself and hop, which a large polaron's model doesn't describe. Many carriers would lie further from the edge than the band was followed, so the conductivity mass and the polaron's mass are rough.", "Holes, at a point near k = (0.58, 0, −0.58): the conductivity mass is 3.6, and α uses ⟨√m⟩² = 3.4. Summed over the polar modes, α is 5.80, and with a mean phonon of 57 meV the length √(ħ/2mω) is 4.4 Å. The polaron is bound by 369 meV, and its mass is 25. By direction and band, the masses run from about 2.4 to 9.1 or more, so one mass stands for them only roughly. The polaron's binding and mass are unsure, since so strongly coupled a carrier may well trap itself and hop, which a large polaron's model doesn't describe. The conductivity mass and the polaron's mass are unsure, since they depend on how the band is interpolated and averaged between the calculated directions. None of these numbers for the holes counts as a value, since in r²SCAN another valley at Γ, or a flat stretch of the band, lies within 0.05 eV of their edge, and the model leaves that out.", "Each band within 0.12 eV of an edge is calculated out to 0.4 Å⁻¹ from it, and interpolated smoothly between the calculated directions. The conductivity mass is from the carriers' mean squared speed in those bands, by Boltzmann's weights. Their kT is set to two fifths of the phonons' energy, so that a parabolic band's current would be carried at that energy.", "For the coupling and the range of masses, a band is taken as a parabola in each direction, which understates α and the polaron's mass where it flattens further out. Where it doesn't reach the phonons' energy, the parabola is fitted where it comes nearest to that, and is rough. In the coupling, a split-off band counts by its Boltzmann factor at 300 K, or is left out if it's over 0.04 eV away and flat in some direction. A polaron's mass is the conductivity mass times the factor that Feynman's whole solution gives for the ellipsoid that best fits its band."]}, "run_times": {"this_property": ["Our DFT code, r²SCAN DFPT Γ-point phonons, permittivity and Born charges with their ground state (12 atoms, 48 k-points, 192-point k-mesh for the field's response in a reduced basis, 320-point k-mesh for the sum of the electric susceptibility): 5.6 min on 16 vCPUs (AMD EPYC).", "Our DFT code, r²SCAN single point with band energies, 2 runs (12 atoms, 48 k-points): 9 s (bands at 105 k-points) and 9 s (bands at 197 k-points) on 16 vCPUs (AMD EPYC).", "Our DFT code, r²SCAN single point with band energies, 4 runs (12 atoms, 48 k-points): from 7 s (bands at 1 k-point) to 14 s (bands at 57 k-points) on 4 vCPUs (AMD EPYC), summing to 43 s.", "Together these used 98 vCPU-minutes."]}}